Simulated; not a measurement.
{"formula": "In2O3", "space_group": "Ia-3", "property": "point defect", "of": {"defect": "K on In's site", "site": ["In", "8a", 0, 0, 0]}, "method": {"name": "DD-RSH-CAM supercell at one k-point, with the atoms relaxed from where r²SCAN left them after a search in PBEsol, and corrected for its size, with r²SCAN's changes of energy in a larger supercell of 160 atoms", "program": "VASP 6.6.1, with our DFT code for the band gap and the permittivities, and pydefect 0.10.1 for the correction", "known_error": "This sort of defect wasn't checked systematically, but donors' levels deeper than 0.1 eV were 0.4 eV from measured ones on average, and anion vacancies' 0.2 eV; those tests had no larger supercell and no relaxation in the hybrid. This method failed a later check on impurities of many sorts, though it would have passed without the cases in Ge. It missed 6 of 24 measured levels, and we allowed at most a fifth. With each missed one put at a band edge, it was off by 19% of the gap on average, and a guess of mid-gap by 28%. That leaves out 82 more, which it hadn't settled or hadn't been run for. Of the 17 in hosts other than Ge it missed 3, and was off by 14%, against that guess's 25%."}, "notes": ["VASP then relaxed the perfect cell and eight of the defect's structures in DD-RSH-CAM, on the same lattice. The perfect cell's atoms moved by up to 0.02 Å, which gained 0.05 eV, and the defect's structures were given the same moves beforehand. The valence-band top is the perfect cell's highest level, moved by r²SCAN's step from its k-point to the true top. The gap of 3.70 eV is DD-RSH-CAM's by our DFT code on r²SCAN's structure, plus the 0.01 eV by which relaxing widened it at the cell's k-point. DD-RSH-CAM's share of exact exchange falls from 100% at short range to 23% at long range, which is the inverse of the crystal's electronic permittivity, and is half way between at 0.3 Å.", "Each charge's spin was chosen at a k-point that splits degenerate levels, and in PBEsol unless another came close there, so a higher one may be the true one. Only the nearest neighbours are listed, so longer bonds may be left out. An element's sites are numbered in the order in which the structure lists them.", "In our tests on nine oxides of Zn, Cd or main-group metals, DD-RSH-CAM's gap was always wider than the measured one, by 0.7 eV on average. So this gap may be too wide, and levels may lie nearer one edge or both than is given.", "The remaining notes are on the crystal's structure and ground state.", "The gap of an oxide of Zn, Cd, In or tetravalent Sn in r²SCAN is often half the real one."], "caution": "Some of these results are doubtful; see the notes after them.", "structure": {"cell": {"a": 10.158}, "sites": [["In", "8a", 0, 0, 0], ["In", "24d", 0.2839, 0, 0.25], ["O", "48e", 0.0954, 0.1402, 0.6321]], "relaxed_in": "r²SCAN", "starting_structure": "a measured one from the Crystallography Open Database"}, "values": {"host_band_gap_eV": 3.7, "stable_charges": null, "transition_levels": [{"charges": "+3/+1", "above_valence_band_eV": null, "below_conduction_band_eV": null}, {"charges": "+1/0", "above_valence_band_eV": null, "below_conduction_band_eV": null}, {"charges": "0/-1", "above_valence_band_eV": 2.03, "below_conduction_band_eV": 1.66}, {"charges": "-1/-2", "above_valence_band_eV": 2.31, "below_conduction_band_eV": 1.39}]}, "ground_state": {"method": "r²SCAN", "program": "our DFT code", "energy_above_hull_meV_per_atom": 0, "magnetic_order": "none"}, "notes_on_the_results": {"notes": ["Charges from +4 to −2 were calculated, in a supercell of 80 atoms whose images lie 10.2 Å apart. There, at one mean-value k-point, away from Γ, VASP relaxed 92 defect structures with PBEsol, and then, with r²SCAN, the best at each charge that the defect held. A relaxation stops, often at its first step in the second functional, once it is predicted to gain under 4 meV more in the first or 8 meV in the second, and that gain is counted. One that runs out of steps may have up to 50 meV left. The size correction (after Kumagai and Oba) uses a static permittivity of 10.5. Each of two sites of In had its own search through the charges. The numbers here are for the site In1, on which the defect costs least in PBEsol at a charge of −2.", "The study in r²SCAN has these doubts. At a charge of +1, but for the move of the valence-band top to HSE06's, holes are bound hardly more deeply than in the perfect crystal, if at all, and may lie on the host. So that charge isn't counted. The closed shell at a charge of +2 came out unstable beside a stable open one, from whose structure it wasn't started. So a lower form or spin of it may have been missed, and its energy and levels aren't settled. By this method a hole also traps itself in the perfect crystal, by 0.34 eV, so no more than the rest of its depth binds it to the defect. Whether a charge more positive than 0 is stable isn't known, since that turns on an energy that this method can't give. The hybrid started only from its structures, so a level beside a charge of +2 and +1 isn't settled here either.", "A charge of +4 isn't counted, since its last carriers may belong to the host, and stay near the defect only in so small a cell. But it may be a real state of the defect.", "With r²SCAN, VASP also relaxed the states that are stable or nearly so in a larger supercell, of 160 atoms whose images lie 14.4 Å apart, and corrected them likewise. That changed their energies by +0.07 eV at +3, +0.12 eV at +2, +0.06 eV at +1, +0.12 eV at 0, +0.05 eV at −1 and −0.07 eV at −2. DD-RSH-CAM wasn't run in that cell, and its energies at those charges are given the same changes. A still larger cell might move a level by up to as much again, either way.", "As the Fermi level rises through the gap, the defect's charge seems to go from +4 to +3, then +1, then 0, then −1, then −2. (+4/+3) isn't settled, and came out 0.93 eV above the valence-band top and 2.76 eV below the conduction-band bottom. (+3/+1) isn't settled, and came out 1.21 eV above the valence-band top and 2.49 eV below the conduction-band bottom. It takes more than one electron at once (negative U), and there the charge +2 lies 0.32 eV higher. (+1/0) isn't settled, and came out 1.67 eV above the valence-band top and 2.02 eV below the conduction-band bottom. (0/−1) lies 2.03 eV above the valence-band top and 1.66 eV below the conduction-band bottom. (−1/−2) lies 2.31 eV above the valence-band top and 1.39 eV below the conduction-band bottom.", "Counting from the valence-band top, the study from r²SCAN's energies, in HSE06's gap of 2.6 eV, has (+3/+1) at 0.24 eV; (+1/0) at 0.76 eV; (0/−1) unsettled at 0.89 eV; (−1/−2) at 1.45 eV. That puts (+3/+1) 2.36 eV, (+1/0) 1.84 eV and (−1/−2) 1.15 eV below HSE06's conduction-band bottom. That study's energy at a charge of −1 isn't plain r²SCAN's, whose self-interaction tends to spread a carrier. The trapped hole's energy is taken from its orbital, as calculated in the same structure without that carrier. Not all of that study's levels are settled.", "At a charge of −2, it has 6 O at 2.53 Å, where In had 6 O at 2.18 Å. At a charge of −1, with one unpaired electron and 81% of the atoms' spin on one O, it has 6 O at 2.51 to 2.55 Å, where In had 6 O at 2.18 Å. At a charge of 0, with two unpaired electrons and 81% of the atoms' spin on two O, it has 6 O at 2.51 to 2.55 Å, where In had 6 O at 2.18 Å. At a charge of +1, with one unpaired electron and 83% of the atoms' spin on three O, it has 6 O at 2.48 to 2.55 Å, where In had 6 O at 2.18 Å. At a charge of +3, with one unpaired electron and 86% of the atoms' spin on one O, it has 6 O at 2.44 to 2.89 Å, where In had 6 O at 2.18 Å (of which 1 O is now 3.11 Å away), and lies 1.1 Å off the site, and one O atom has moved 2.0 Å off its site, and two O have formed a bond of 1.39 Å.", "The defect's own relaxation in DD-RSH-CAM gained 3.04 eV at +4, 0.23 eV at +3, 2.08 eV at +2, 1.43 eV at +1, 1.29 eV at 0, 0.82 eV at −1 and 0.03 eV at −2. With self-interaction taken out, the study in r²SCAN traps a hole 1.45 eV from the valence-band top, at a charge of −1. Methods can differ by half an eV or more on such a carrier, even on one structure.", "The following capture's numbers are only for information, and aren't settled, since its level isn't. At a charge of +1 the defect can capture an electron from the conduction-band bottom, which frees 2.02 eV. The atoms then move, by 5.7 amu^½ Å in mass-weighted distance, and give 1.50 eV to phonons, so the emission peaks at 0.53 eV. Of that relaxation, 0.26 eV is the correction for the cell's size, mostly for the ions' polarisation beyond it. The motion and its forces are only those within the cell. By the forces that set off that motion, the phonons' mean energy is 41 meV, and so the Huang–Rhys factor is 37. That makes the band 0.58 eV wide at half its height in the cold, and 0.72 eV at 300 K. The two states' parabolas cross 0.05 eV up, which is the classical barrier to capture without light. Any error in DD-RSH-CAM's gap passes into these energies.", "The levels on the other site are only for information, and are from r²SCAN's energies in the first supercell, counted from HSE06's valence-band top. On In2 it costs 0.19 eV more in mid-gap, and has (0/−1) unsettled at 0.89 eV; (−1/−2) at 1.64 eV.", "This defect has no settled list of stable charges in r²SCAN, HSE06 or DD-RSH-CAM, so the functionals aren't compared on those, or on whether it has donor or acceptor levels. Of the levels that can be compared, (0/−1) differs most: HSE06 and DD-RSH-CAM put it 35% and 55% of the way up their gaps, and differ by 20% of the gap. Levels that aren't settled in r²SCAN, HSE06 or DD-RSH-CAM are left out of this comparison, and the functionals may differ more on those. These results aren't independent: each hybrid starts from r²SCAN's structures and spins and tries no other charge, and r²SCAN takes HSE06's band edges.", "Across a series of dopants on In's site in this crystal, r²SCAN and HSE06 mostly agree on the trend of the levels that both give as values. Among 13 dopants, 40 pairs of those levels have the same charges and lie at least 5% of the gap apart in some functional, and both put 38 of these pairs in the same order. That leaves out any level that one of them doesn't settle, on which they may agree less. On whether a dopant can turn positive, negative, both or neither anywhere in the gap, they agree for 12 of the 14 whose stable charges both give. DD-RSH-CAM has too few of those levels to be compared."]}, "run_times": {"this_property": ["Our DFT code, r²SCAN DFPT permittivity and Born charges with their ground state (40 atoms, 3×3×3 k-mesh, further k-points of its own for the field's response): 66 s on 16 vCPUs (AMD EPYC).", "Our DFT code, RPA@r²SCAN dielectric matrix at one q-point with its ground state (40 atoms, 1 k-point, 2,186 empty bands, 100 eV screening cutoff): 75 s on 16 vCPUs (AMD EPYC).", "Our DFT code, DD-RSH-CAM single point (40 atoms, 3×3×3 k-mesh): 2.2 min on 16 vCPUs (AMD EPYC).", "Our DFT code, DD-RSH-CAM's screened stand-in single point with band energies (40 atoms, 3×3×3 k-mesh, bands at 4 k-points): 3.5 min on 32 vCPUs (AMD EPYC).", "Our DFT code, r²SCAN single point (40 atoms, 3×3×3 k-mesh): 7 s on 4 vCPUs (AMD EPYC).", "Our DFT code, HSE06 single point with band energies (40 atoms, 3×3×3 k-mesh, bands at 4 k-points): 1.7 min on 32 vCPUs (AMD EPYC).", "Our DFT code, r²SCAN single point with band energies (40 atoms, 32 k-points, bands at 4 k-points): 18 s on 4 vCPUs (AMD EPYC).", "Our DFT code, r²SCAN DFPT Γ-point phonons, permittivity and Born charges with their ground state (40 atoms, 3×3×3 k-mesh, further k-points of its own for the field's response): 2.6 min on 16 vCPUs (AMD EPYC).", "pydefect, finite-size charge corrections, 115 runs: 2 to 7 s each on 4 vCPUs, summing to 5.5 min.", "Its runs, timed or not, include those on the perfect crystal, and the semilocal search for the defect's structures."]}}